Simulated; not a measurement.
{"formula": "KCoZnH6", "space_group": "P312", "property": "effective masses", "method": {"name": "r²SCAN without spin–orbit coupling or phonons, as the bare bands' conductivity masses, averaged over each edge's carriers at 300 K", "program": "The DFT code and BoltzTraP2 26.3.1"}, "notes": ["A carrier's mass is the harmonic mean over directions.", "The distance to the next band is the least at one k-point, among the states within 0.1 eV of the edge.", "Coordinates of k are in the reciprocal axes of the conventional cell.", "The remaining notes are on the crystal's structure and ground state.", "The gap in r²SCAN is typically 20 to 30% too narrow, by our tests."], "caution": "Some of these results are doubtful; see the notes after them.", "structure": {"cell": {"a": 4.441, "c": 5.615}, "sites": [["K", "1a", 0, 0, 0], ["Co", "1d", "1/3", "2/3", 0.5], ["Zn", "1f", "2/3", "1/3", 0.5], ["H", "6l", 0.0515, 0.4004, 0.3339]], "relaxed_in": "r²SCAN", "starting_structure": "a calculated one from the Alexandria database"}, "values": {"electron_mass_mₑ": 1.3, "electron_masses_by_direction_mₑ": {"in the ab plane": 1.2, "along c": 1.5}, "electron_density_of_states_mass_mₑ": 2.1, "effective_density_of_conduction_states_at_300_K_per_cm3": 7.6e+19, "conduction_bottom_at": "near k = (0.33, 0.33, 0.42)", "distance_to_the_next_conduction_band_eV": 1.74, "hole_mass_mₑ": 6.0, "hole_masses_by_direction_mₑ": {"in the ab plane": 4.5, "along c": 19}, "hole_density_of_states_mass_mₑ": 6.3, "effective_density_of_valence_states_at_300_K_per_cm3": 3.9e+20, "valence_top_at": "near k = (0, 0, 0.33)", "distance_to_the_next_valence_band_eV": 0.0}, "ground_state": {"method": "r²SCAN", "program": "dft", "energy_above_hull_meV_per_atom": 0, "magnetic_order": "none"}, "notes_on_the_results": {"on_the_method": {"known_error": "We have no test on bands as narrow as its holes', whose masses depend strongly on the functional, and whose real carriers often hop as small polarons."}}, "run_times": {"this_property": ["r²SCAN single point with band energies, 4 runs (9 atoms, 100 k-points): from 6 s (bands at 1 k-point) to 12 s (bands at 218 k-points) on 4 vCPUs (Intel Xeon), summing to 39 s.", "r²SCAN single point with band energies, 2 runs (9 atoms, 100 k-points, bands at 320 k-points): 4 to 6 s each on 16 vCPUs.", "BoltzTraP2, band interpolation and Boltzmann transport (9 atoms, 4 bands, 516 irreducible k-points): 10 s on 4 vCPUs (AMD EPYC).", "Together these used 5.9 vCPU-minutes."]}}